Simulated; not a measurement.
{"formula": "Mg3Ir3Zn2B", "space_group": "P-62m", "property": "optical response and colour of a metal", "method": {"name": "r²SCAN", "program": "dft", "known_error": "In our tests on 21 metals, its reflectance near 633 nm missed the measured one by 4 percentage points in the median, but by 19 to 28 in copper, TiN and AuAl₂, and in an earlier test by 38 in VN."}, "notes": ["The spectrum is that of independent particles, without local fields or spin–orbit coupling. The free electrons' damping isn't calculated, but taken as 0.1 eV. The transitions between bands are smeared by 0.1 eV, and their lifetimes, which would smooth peaks and dips, are left out.", "A reflectance is a flat surface's at normal incidence, and the colour is that of its mirror reflection in daylight. They and ε are means over polarisations. The film is free-standing and has that mean ε, and the sunlight is AM1.5G. The sphere is far smaller than the wavelength, and a value for a range is a mean over photon energy. The dip is the lowest clear local minimum from 390 to 750 nm, and its place is only rough.", "The lowest plasmon is taken as the first energy at which ε₁ rises through zero with an ε₂ under 2, or under 5 if that zero is sharp. The strongest peak of energy loss can lie far higher."], "structure": {"cell": {"a": 6.891, "c": 2.986}, "sites": [["Mg", "3f", 0.3813, 0, 0], ["Ir", "3g", 0.7557, 0, 0.5], ["Zn", "2d", "1/3", "2/3", 0.5], ["B", "1a", 0, 0, 0]], "relaxed_in": "r²SCAN", "starting_structure": "a calculated one from the Alexandria database"}, "values": {"unscreened_plasma_energy_of_free_electrons_eV": 3.72, "least_unscreened_plasma_energy_over_polarisations_eV": 3.53, "polarisation_of_plasmon_and_onset": "along c", "lowest_plasmon_eV": 0.91, "interband_onset_eV": 0.86, "width_of_clear_window_above_plasmon_eV": 0.0, "reflectance_percent": {"450 nm": 47, "550 nm": 48, "633 nm": 48, "650 nm": 47}, "permittivity_at_633_nm": {"ε1": 8.7, "ε2": 17}, "dip_in_reflectance": {"wavelength_nm": 740, "reflectance_percent": 44}, "interband_ε2": {"0.5 eV": 36, "0.75 eV": 25, "1 eV": 28, "1.25 eV": 17, "1.5 eV": 13, "2 eV": 17, "3 eV": 17, "5 eV": 7.7}, "colour_CIELAB": {"L*": 75, "a*": 1, "b*": 1, "C*": 2}, "sunlight_absorbed_by_an_opaque_piece_percent": 49, "daylight_through_a_10_nm_film_percent": 28, "width_of_hyperbolic_range_eV": 0.0, "absorption_of_a_small_sphere_in_water_um2_per_um3": {"400 to 700 nm": 11, "700 to 1350 nm": 5.3}, "mean_interband_ε2_from_800_to_2500_nm": 23}, "ground_state": {"method": "r²SCAN", "program": "dft", "energy_above_hull_meV_per_atom": 29, "magnetic_order": "none"}, "notes_on_the_results": {"notes": ["The free electrons' plasma energy is 3.72 eV (3.5 across c and 4.1 along c). The plasmon is given for light polarised along c, where the crystal conducts best. With the transitions between bands, the lowest plasmon lies at 0.91 eV, where that polarisation's ε₁ rises through zero and ε₂, with the free electrons' part, is 3.4. With such a loss a zero counts only if its width is under a fifth of its energy, and this one's width is 0.15 eV, which depends on the assumed damping. By axis, the lowest plasmons are: none under 8 eV (a zero at 0.79 eV is too damped) across c and 0.91 eV along c.", "Up to 8 eV, the mean ε₂ of the transitions between bands has local peaks of 19 at 3.5 eV and 7.4 at 6.6 eV. For light polarised along c, the ε₂ of the transitions between bands first reaches 1 at 0.86 eV. It is over 1 at the plasmon, so no clear window, in which it would stay under 1, opens there.", "At 633 nm, by axis, ε is 4.4 + 21i across c and 17 + 9.6i along c. Depending on the polarisation, it reflects 52% across c and 41% along c, a contrast of 10 points by the unrounded values.", "Between 0.5 and 5 eV, a small sphere of it in water absorbs with its most prominent peak at 0.85 eV, where its cross-section for each volume is 10 μm² per μm³ and ε is −3.3 + 3.6i for the polarisation that absorbs most. By 5 eV that cross-section has risen further, to 67. The sphere's plasmon needs ε₁ near −3.5 and a small ε₂.", "From 5.93 eV to 6.47 eV, ε₁ is negative for one polarisation and positive for another, and that is the widest of several such stretches. But to count as hyperbolic it has to be larger in size than ε₂ in both, and no such range is 0.05 eV wide. Within that stretch it comes nearest at 6.20 eV, where ε is 1.4 + 7.1i across c and −2.3 + 5.3i along c."]}, "run_times": {"this_property": ["r²SCAN single point with independent-particle optics (9 atoms, 735 k-points, 109 bands, k·p interpolation between the k-points): 92 s on 4 vCPUs (AMD EPYC)."]}}